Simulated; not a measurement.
{"formula": "Ag2Mg2TeO6", "space_group": "C2/m", "property": "phonon spectrum", "method": {"name": "harmonic phonons by finite displacements in r²SCAN", "program": "The DFT code for the forces and phonopy 4.13 for the interpolation, with our own scripts for the force constants and sums", "known_error": "In our tests of r²SCAN on insulators without moments, the highest optical frequency at Γ, without any longitudinal shift, was typically 1.3% from the measured one (91 crystals) and the entropy at 298 K 1.2% (62), with nine in ten within about 6 and 4%, but one soft polar mode was 30% too low."}, "notes": ["The force constants are from frozen waves at 6 distinct wavevectors, on a superlattice that is at least 10 Å across.", "The LO–TO splitting is from Born charges and ε∞ found by perturbation theory with r²SCAN.", "The optical frequencies at Γ are without the shift of the longitudinal modes.", "The sums over the modes are given whether or not the crystal survives to each temperature, and leave out anharmonicity and thermal expansion.", "An instability between the calculated wavevectors could be missed, as could a weak one to a uniform strain.", "The Debye temperature is that of a Debye spectrum with the same mean frequency, and can lie far from the usual one, which rests on the sound waves.", "The dispersion's lines are in the reciprocal axes of the conventional cell, and run from Γ up to the wave that doubles the primitive cell. A point with * is interpolated, which is least sure for the lowest branches, and can make a real mode imaginary. At ζ = 0 the longitudinal modes have their shift for that direction.", "Wavevectors q are in the reciprocal axes of the conventional cell. After ≡ comes the shortest equivalent one.", "The values leave out spin–orbit coupling.", "The remaining notes are on the crystal's structure and ground state.", "r²SCAN puts Cu's and Ag's filled d levels too high, so such a compound's gap is typically 0.8 to 1.5 eV too narrow, and can close."], "caution": "Some of these results are doubtful; see the notes after them.", "structure": {"cell": {"a": 5.293, "b": 9.196, "c": 6.321, "beta": 99.27}, "sites": [["Ag", "4g", 0, 0.1628, 0], ["Mg", "4h", 0, 0.3368, 0.5], ["Te", "2c", 0, 0, 0.5], ["O", "4i", 0.3354, 0, 0.6591], ["O", "8j", 0.1211, 0.1581, 0.3338]], "relaxed_in": "r²SCAN", "starting_structure": "a calculated one from the Alexandria database"}, "values": {"has_imaginary_modes": null, "highest_frequency_cm-1": 736, "optical_frequencies_at_gamma_cm-1": [67, 67, 77, 91, 150, 191, 196, 234, 306, 328, 353, 355, 360, 369, 392, 394, 404, 418, 433, 441, 474, 495, 529, 534, 595, 621, 622, 629, 684, 685], "highest_longitudinal_frequency_at_gamma_cm-1": 736, "frequencies_at_zone_boundary_cm-1": {"q = (0, 0, 1/2)": [17, 27, 53, 55, 69, 85, 152, 160, 167, 194, 200, 322, 323, 342, 347, 354, 370, 389, 393, 410, 425, 428, 457, 475, 507, 526, 534, 561, 634, 644, 673, 694, 722], "q = (1, 0, 0) ≡ (0, 1, 0)": [48, 64, 66, 79, 83, 86, 137, 190, 192, 226, 239, 257, 285, 301, 333, 362, 377, 379, 390, 396, 449, 453, 479, 489, 525, 542, 576, 587, 624, 638, 643, 685, 685], "q = (1, 0, 1/2) ≡ (0, 1, 1/2)": [50, 64, 70, 79, 131, 150, 152, 159, 196, 202, 211, 235, 287, 309, 333, 355, 373, 383, 389, 398, 454, 456, 474, 492, 520, 536, 567, 571, 632, 642, 642, 686, 693], "q = (1/2, 1/2, 0)": [51, 59, 62, 74, 88, 119, 145, 186, 195, 199, 232, 243, 288, 320, 335, 356, 362, 395, 395, 420, 441, 453, 461, 478, 527, 550, 558, 604, 606, 627, 629, 695, 706], "q = (1/2, 1/2, 1/2)": [56, 60, 62, 83, 122, 132, 148, 169, 186, 213, 220, 229, 286, 320, 332, 351, 360, 387, 397, 421, 446, 451, 470, 490, 521, 541, 553, 587, 603, 636, 646, 699, 701]}, "dispersion_cm-1": {"(ζ, 0, 0)": {"ζ = 0": [0, 0, 0, 67, 70, 77, 91, 150, 192, 196, 236, 306, 328, 353, 355, 360, 379, 392, 394, 404, 418, 441, 474, 482, 529, 534, 546, 595, 621, 622, 630, 685, 721], "ζ = 1/2*": [53, 54, 64, 72, 89, 130, 149, 167, 179, 220, 235, 235, 302, 322, 322, 346, 375, 398, 416, 422, 429, 447, 457, 469, 528, 553, 558, 604, 606, 627, 629, 693, 708], "ζ = 1": [48, 64, 66, 79, 83, 86, 137, 190, 192, 226, 239, 257, 285, 301, 333, 362, 377, 379, 390, 396, 449, 453, 479, 489, 525, 542, 576, 587, 624, 638, 643, 685, 685]}, "(0, ζ, 0)": {"ζ = 0": [0, 0, 0, 67, 67, 80, 91, 150, 191, 196, 234, 306, 328, 354, 355, 360, 369, 392, 394, 412, 422, 433, 474, 495, 529, 534, 554, 595, 622, 629, 658, 684, 685], "ζ = 1/2*": [25, 44, 59, 66, 89, 93, 126, 140, 193, 211, 242, 285, 296, 314, 343, 360, 377, 381, 407, 415, 436, 443, 480, 480, 531, 539, 565, 591, 626, 627, 654, 684, 685], "ζ = 1": [48, 64, 66, 79, 83, 86, 137, 190, 192, 226, 239, 257, 285, 301, 333, 362, 377, 379, 390, 396, 449, 453, 479, 489, 525, 542, 576, 587, 624, 638, 643, 685, 685]}, "(0, 0, ζ)": {"ζ = 0": [0, 0, 0, 67, 67, 77, 91, 150, 192, 196, 237, 306, 328, 353, 356, 360, 371, 392, 394, 404, 418, 438, 441, 474, 504, 529, 534, 595, 621, 622, 679, 685, 732], "ζ = 1/4*": [11, 16, 61, 67, 69, 82, 93, 151, 192, 195, 221, 314, 326, 349, 353, 354, 370, 390, 393, 409, 422, 433, 448, 474, 506, 528, 534, 575, 628, 636, 675, 691, 728], "ζ = 1/2": [17, 27, 53, 55, 69, 85, 152, 160, 167, 194, 200, 322, 323, 342, 347, 354, 370, 389, 393, 410, 425, 428, 457, 475, 507, 526, 534, 561, 634, 644, 673, 694, 722]}}, "density_of_states": {"bin_width_cm-1": 40, "percent_of_modes": [1, 10, 6, 6, 6, 6, 2, 5, 8, 7, 8, 8, 3, 7, 4, 6, 3, 6, 0]}, "mean_frequency_cm-1": 359, "mean_frequency_by_element_cm-1": {"Ag": 107, "Mg": 327, "Te": 257, "O": 470}, "debye_temperature_of_the_mean_frequency_K": 689, "widest_gap_cm-1": 0, "zero_point_energy_meV_per_atom": 66.7, "vibrational_free_energy_meV_per_atom": {"50 K": 66, "100 K": 64, "200 K": 54, "298 K": 36, "600 K": -54, "1000 K": -228}, "vibrational_entropy_J_per_K_mol_atoms": {"50 K": 2.3, "100 K": 6.1, "200 K": 13.8, "298 K": 20.6, "600 K": 35.5, "1000 K": 47.6}, "isochoric_heat_capacity_J_per_K_mol_atoms": {"50 K": 3.8, "100 K": 7.8, "200 K": 14.8, "298 K": 18.9, "600 K": 23.1, "1000 K": 24.2}, "isochoric_specific_heat_at_298_K_J_per_g_K": 0.426, "mean_on_site_force_constant_N_per_m": {"Ag": 122, "Mg": 173, "Te": 751, "O": 232}, "rms_displacement_along_one_axis_at_298_K_Å": null, "rms_displacement_along_one_axis_at_0_K_Å": null, "rms_displacement_by_axis_at_298_K_Å": null}, "ground_state": {"method": "r²SCAN", "program": "dft", "energy_above_hull_meV_per_atom": 17, "magnetic_order": "none"}, "notes_on_the_results": {"notes": ["The zone's boundary is listed only where a wave doubles the cell. The softest mode there has 48% of its kinetic energy on Te, 35% on O and 18% on Mg, and moves the atoms mostly along a.", "The spectrum has no gap wider than 6 cm⁻¹.", "A mode at Γ or on the zone's boundary is too soft, beside the calculation's noise, to be sure of its frequency or that it's real, so the displacements are unsettled and may be far off, and the sums at 50 to 200 K are less sure than the rest."]}, "run_times": {"this_property": ["r²SCAN single point (11 atoms, 192 k-points): 17 s on 4 vCPUs (AMD EPYC).", "r²SCAN single point, 90 runs: from 9 s (11 atoms, 192 k-points) to 28 s (22 atoms, 96 k-points) on 16 vCPUs (AMD EPYC), summing to 26 min.", "r²SCAN DFPT permittivity and Born charges with their ground state (11 atoms, 100 k-points, further k-points of its own for the field's response): 36 s on 16 vCPUs (AMD EPYC).", "phonopy, phonon spectrum and thermal properties from given force constants (11 atoms): 5 s on 4 vCPUs (AMD EPYC).", "phonopy, phonon density of states from given force constants (11 atoms): 3 s on 4 vCPUs (AMD EPYC).", "phonopy, phonon dispersion from given force constants (11 atoms): 2 s on 4 vCPUs (AMD EPYC).", "Together these used 7.2 vCPU-hours."]}}